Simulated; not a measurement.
{"formula": "Sc11Nb3O24", "space_group": "P1", "property": "orbital make-up of the electronic states", "method": {"name": "r²SCAN, with Löwdin's projections of the states", "program": "our DFT code", "known_error": "In our tests on 61 crystals, our DFT code and VASP agreed within 0.05 eV on a centre and 1 point on a share nine times in ten, but another choice of orbitals often changes a share by 10 to 60% of itself, and typically moves a centre by 0.1 eV, or by 0.3 for an early metal's d and 0.7 for a metal's p."}, "notes": ["Our DFT code projects the states on free atoms' orbitals, made orthogonal by Löwdin's method, and our own script averages over energy, so counts and shares are approximate.", "A shell's centre is the mean energy of the middle 80% of its filled states, over all its element's atoms, and its marks are the means around their 10% and 90% points. Its count includes its share of the bonds, so a formally empty shell has one too.", "What a shell has below the lowest energy that is counted, as in the 2s bands of N, O and F, is left out, so its count can be short.", "Energies are from the valence-band top, and states are counted down to −12 eV. A shell may have gaps between its marks, so its centre is a mean and needn't be a level. Weight in a distant band can pull a mark far out, and the centre too.", "The shares of the highest filled and the lowest empty state are means over any states that are degenerate with them. Those within 0.3 eV can differ, since a flatter band nearby can outweigh that state.", "The rest of the states lies in shells that aren't named, such as most elements' outer s, or in no orbital, as between the atoms. Most metals' empty p shells aren't projected on, so their neighbours' counts and shares take in part of that weight.", "The d shell of Sc is wide enough to take in part of the neighbours' states, so its weight in the filled states can be too high.", "The remaining notes are on the crystal's structure and ground state.", "In a wide-gap oxide of Ti, V, Nb, Ta, Mo or W, the gap in r²SCAN is typically 0 to 15% below the measured edge of absorption, by our tests."], "structure": {"cell": {"a": 6.071, "b": 6.115, "c": 23.563, "alpha": 92.93, "beta": 92.93, "gamma": 99.26}, "sites": [["Sc", "1a", 0, 0, 0], ["Sc", "1a", 0.0055, 0.8263, 0.1546], ["Sc", "1a", 0.0232, 0.6618, 0.3032], ["Sc", "1a", 0.0427, 0.3941, 0.5692], ["Sc", "1a", 0.0479, 0.1536, 0.8674], ["Sc", "1a", 0.2276, 0.7498, 0.687], ["Sc", "1a", 0.234, 0.5146, 0.9823], ["Sc", "1a", 0.2733, 0.8998, 0.5533], ["Sc", "1a", 0.2733, 0.4138, 0.1175], ["Sc", "1a", 0.3013, 0.6387, 0.8267], ["Sc", "1a", 0.477, 0.0064, 0.9364], ["Sc", "1a", 0.4869, 0.7766, 0.2312], ["Sc", "1a", 0.5118, 0.5088, 0.4986], ["Sc", "1a", 0.5145, 0.1569, 0.8043], ["Sc", "1a", 0.5517, 0.6571, 0.3664], ["Sc", "1a", 0.7315, 0.2608, 0.1857], ["Sc", "1a", 0.7381, 0.0229, 0.4815], ["Sc", "1a", 0.7719, 0.4114, 0.0548], ["Sc", "1a", 0.8048, 0.1451, 0.326], ["Sc", "1a", 0.8108, 0.91, 0.6149], ["Sc", "1a", 0.9805, 0.5099, 0.4354], ["Sc", "1a", 0.9827, 0.2716, 0.7312], ["Nb", "1a", 0.2561, 0.2452, 0.2491], ["Nb", "1a", 0.2724, 0.0849, 0.404], ["Nb", "1a", 0.5113, 0.3189, 0.6517], ["Nb", "1a", 0.5437, 0.8928, 0.0755], ["Nb", "1a", 0.7535, 0.7491, 0.7492], ["Nb", "1a", 0.7675, 0.5817, 0.9041], ["O", "1a", 0.0245, 0.6197, 0.7584], ["O", "1a", 0.0499, 0.5076, 0.8791], ["O", "1a", 0.0536, 0.7042, 0.608], ["O", "1a", 0.0845, 0.3039, 0.0453], ["O", "1a", 0.1282, 0.1694, 0.172], ["O", "1a", 0.1532, 0.1177, 0.3217], ["O", "1a", 0.1628, 0.7614, 0.3865], ["O", "1a", 0.1593, 0.8335, 0.2342], ["O", "1a", 0.1938, 0.6028, 0.5061], ["O", "1a", 0.2252, 0.2024, 0.946], ["O", "1a", 0.2327, 0.407, 0.6796], ["O", "1a", 0.2357, 0.3003, 0.7982], ["O", "1a", 0.2945, 0.865, 0.0103], ["O", "1a", 0.2966, 0.9541, 0.8564], ["O", "1a", 0.3054, 0.7625, 0.1238], ["O", "1a", 0.3386, 0.536, 0.2941], ["O", "1a", 0.3734, 0.4078, 0.4135], ["O", "1a", 0.388, 0.0683, 0.4811], ["O", "1a", 0.4028, 0.0089, 0.6422], ["O", "1a", 0.4027, 0.3687, 0.5769], ["O", "1a", 0.4438, 0.8414, 0.7572], ["O", "1a", 0.4663, 0.6496, 0.9218], ["O", "1a", 0.4731, 0.4564, 0.1962], ["O", "1a", 0.4883, 0.555, 0.0481], ["O", "1a", 0.5304, 0.1952, 0.1043], ["O", "1a", 0.5327, 0.1291, 0.2585], ["O", "1a", 0.5559, 0.0115, 0.3788], ["O", "1a", 0.5919, 0.8156, 0.5481], ["O", "1a", 0.6299, 0.6677, 0.6707], ["O", "1a", 0.6456, 0.3273, 0.7331], ["O", "1a", 0.6525, 0.6142, 0.822], ["O", "1a", 0.6539, 0.2591, 0.8876], ["O", "1a", 0.6823, 0.0989, 0.0081], ["O", "1a", 0.6976, 0.9175, 0.1693], ["O", "1a", 0.7291, 0.71, 0.446], ["O", "1a", 0.7413, 0.8057, 0.296], ["O", "1a", 0.791, 0.3635, 0.505], ["O", "1a", 0.8019, 0.4606, 0.3561], ["O", "1a", 0.8102, 0.2613, 0.632], ["O", "1a", 0.8316, 0.0376, 0.7946], ["O", "1a", 0.852, 0.8461, 0.0719], ["O", "1a", 0.8632, 0.9067, 0.9145], ["O", "1a", 0.8897, 0.568, 0.9808], ["O", "1a", 0.9134, 0.488, 0.1365], ["O", "1a", 0.9455, 0.3479, 0.2563], ["O", "1a", 0.9725, 0.1528, 0.421], ["O", "1a", 0.9734, 0.9499, 0.6994], ["O", "1a", 0.998, 0.0534, 0.5482]], "relaxed_in": "r²SCAN", "starting_structure": "a calculated one from the Materials Project"}, "values": {"filled_shells": {"Sc 3d": {"electrons_per_atom": 1.2, "centre_eV": -2.53, "lower_mark_eV": -4.1, "upper_mark_eV": -0.9}, "Nb 4d": {"electrons_per_atom": 2.5, "centre_eV": -3.83, "lower_mark_eV": -4.7, "upper_mark_eV": -1.9}, "O 2p": {"electrons_per_atom": 4.9, "centre_eV": -2.12, "lower_mark_eV": -4.1, "upper_mark_eV": -0.5}}, "shares_within_0.3_eV_of_the_valence_band_top_percent": {"O 2p": 94, "Sc 3d": 3, "Nb 4d": 1, "the rest": 2}, "shares_within_0.3_eV_of_the_conduction_band_bottom_percent": {"Nb 4d": 68, "O 2p": 17, "Sc 3d": 11, "the rest": 4}, "shares_of_the_highest_filled_state_percent": {"O 2p": 95, "Sc 3d": 3, "the rest": 2}, "shares_of_the_lowest_empty_state_percent": {"Nb 4d": 68, "O 2p": 16, "Sc 3d": 12, "the rest": 4}}, "ground_state": {"method": "r²SCAN", "program": "our DFT code", "energy_above_hull_meV_per_atom": 12, "magnetic_order": "none"}, "run_times": {"this_property": ["Our DFT code, r²SCAN single point with density of states (76 atoms, 60 k-points, 270-point k-mesh for the density of states): 25 min on 16 vCPUs (AMD EPYC)."]}}